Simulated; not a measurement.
{"series": "On YF₃(010), one Y atom takes one HCOO after another", "what_changes": "their number", "about": "These values are gathered from the members' own records, and the series may have further members that aren't given here. A pair of members is compared in the methods that have both. The methods disagree on it if two put it in opposite orders, each by more than any stated margin, and it's otherwise too close to tell if one is within that margin. Signs are counted likewise. A percentage is null where the mean size is within the margin. Agreement between methods doesn't show that they're right.", "quantities": [{"quantity": "the energy to take up the last ligand from its acid, in eV", "methods_and_checks": ["A model of a step in thermal atomic layer etching. Materials and reagents are varied systematically, so this pair needn't be a known or workable etch. Each value is the energy of its equation's right side less the left, so a large positive one is a very unfavourable step. What isn't in square brackets is a gas. Each gas is the one written molecule, though some would condense or form dimers, as those of Al and Ga do strongly. Plane-wave PAW DFT, with no zero-point terms. Learned potentials proposed the structures, r²SCAN+rVV10 converged them, and any other method is a single point on those. RPBE has no dispersion term, so can put a state that dispersion binds, as it does a large adsorbed molecule, far too high. This sort missed our check against the temperatures at which chlorosilanes and TiCl₄ begin to etch fluoride powders, which tests only an order. Over 17 cases, the energy of an atom's whole removal from one flat face in r²SCAN+rVV10 put 28 of 38 like pairs (74%) in the measured order, where the mark was 75% and chance gives 50%. Those cases rest on seven slabs, and no other ligand or sort of surface was tested. With two or more ligands on the atom, one search alone can miss a far lower form. "], "members": [{"member": "1", "note": "[surface] + HCOOH → [Y with 1 HCOO] + HF.", "r²SCAN+rVV10": -0.11, "HSE06-D3(BJ)": -0.11, "rev-vdW-DF2": -0.03, "RPBE": 0.4, "ωB97M-V": -0.16}, {"member": "2", "note": "[Y with 1 HCOO] + HCOOH → [Y with 2 HCOO] + HF.", "r²SCAN+rVV10": -0.23, "HSE06-D3(BJ)": -0.2, "rev-vdW-DF2": -0.13, "RPBE": 0.37, "ωB97M-V": -0.29}, {"member": "3", "note": "[Y with 2 HCOO] + HCOOH → [Y with 3 HCOO] + HF.", "r²SCAN+rVV10": -0.11, "HSE06-D3(BJ)": -0.1, "rev-vdW-DF2": -0.02, "RPBE": 0.46, "ωB97M-V": -0.16}], "agreement": {"margin": 0.03, "all methods but RPBE": {"on_each_member's_sign": {"agree": 1, "disagree": 0, "too_close_to_tell": 2}, "on_each_pair's_order": {"agree": 2, "disagree": 0, "too_close_to_tell": 1}}, "all methods": {"on_each_member's_sign": {"agree": 0, "disagree": 3}, "on_each_pair's_order": {"agree": 1, "disagree": 0, "too_close_to_tell": 2}}, "HSE06-D3(BJ) against r²SCAN+rVV10": {"on_each_member's_sign": {"agree": 3, "disagree": 0}, "on_each_pair's_order": {"agree": 2, "disagree": 0, "too_close_to_tell": 1}, "mean_difference": 0.0133, "mean_absolute_difference_as_percent_of_the_mean_size": 8.9, "mean_absolute_difference_in_changes_between_members_as_percent_of_their_mean_size": 25.0}, "rev-vdW-DF2 against r²SCAN+rVV10": {"on_each_member's_sign": {"agree": 1, "disagree": 0, "too_close_to_tell": 2}, "on_each_pair's_order": {"agree": 2, "disagree": 0, "too_close_to_tell": 1}, "mean_difference": 0.09, "mean_absolute_difference_as_percent_of_the_mean_size": 60.0, "mean_absolute_difference_in_changes_between_members_as_percent_of_their_mean_size": 16.7}, "ωB97M-V against r²SCAN+rVV10": {"on_each_member's_sign": {"agree": 3, "disagree": 0}, "on_each_pair's_order": {"agree": 2, "disagree": 0, "too_close_to_tell": 1}, "mean_difference": -0.0533, "mean_absolute_difference_as_percent_of_the_mean_size": 35.6, "mean_absolute_difference_in_changes_between_members_as_percent_of_their_mean_size": 8.3}, "RPBE against r²SCAN+rVV10": {"on_each_member's_sign": {"agree": 0, "disagree": 3}, "on_each_pair's_order": {"agree": 1, "disagree": 0, "too_close_to_tell": 2}, "mean_difference": 0.56, "mean_absolute_difference_as_percent_of_the_mean_size": 373.3, "mean_absolute_difference_in_changes_between_members_as_percent_of_their_mean_size": 75.0}}}, {"quantity": "the energy for the atom to leave with its ligands, in eV", "methods_and_checks": ["A model of a step in thermal atomic layer etching. Materials and reagents are varied systematically, so this pair needn't be a known or workable etch. Each value is the energy of its equation's right side less the left, so a large positive one is a very unfavourable step. What isn't in square brackets is a gas. Each gas is the one written molecule, though some would condense or form dimers, as those of Al and Ga do strongly. Plane-wave PAW DFT, with no zero-point terms. Learned potentials proposed the structures, r²SCAN+rVV10 converged them, and any other method is a single point on those. RPBE has no dispersion term, so can put a state that dispersion binds, as it does a large adsorbed molecule, far too high. This sort missed our check against the temperatures at which chlorosilanes and TiCl₄ begin to etch fluoride powders, which tests only an order. Over 17 cases, the energy of an atom's whole removal from one flat face in r²SCAN+rVV10 put 28 of 38 like pairs (74%) in the measured order, where the mark was 75% and chance gives 50%. Those cases rest on seven slabs, and no other ligand or sort of surface was tested. With two or more ligands on the atom, one search alone can miss a far lower form. "], "members": [{"member": "1", "note": "[Y with 1 HCOO] → [vacancy] + YF₂(HCOO).", "r²SCAN+rVV10": 6.27, "HSE06-D3(BJ)": 5.66, "rev-vdW-DF2": 5.28, "RPBE": 2.87, "ωB97M-V": 6.41}, {"member": "2", "note": "[Y with 2 HCOO] → [vacancy] + YF(HCOO)₂.", "r²SCAN+rVV10": 6.31, "HSE06-D3(BJ)": 5.67, "rev-vdW-DF2": 5.28, "RPBE": 2.49, "ωB97M-V": 6.48}, {"member": "3", "note": "[Y with 3 HCOO] → [vacancy] + Y(HCOO)₃.", "r²SCAN+rVV10": 6.4, "HSE06-D3(BJ)": 5.75, "rev-vdW-DF2": 5.35, "RPBE": 2.21, "ωB97M-V": 6.58}], "agreement": {"margin": 0.03, "all methods but RPBE": {"on_each_member's_sign": {"agree": 3, "disagree": 0}, "on_each_pair's_order": {"agree": 2, "disagree": 0, "too_close_to_tell": 1}}, "all methods": {"on_each_member's_sign": {"agree": 3, "disagree": 0}, "on_each_pair's_order": {"agree": 0, "disagree": 3}}, "HSE06-D3(BJ) against r²SCAN+rVV10": {"on_each_member's_sign": {"agree": 3, "disagree": 0}, "on_each_pair's_order": {"agree": 2, "disagree": 0, "too_close_to_tell": 1}, "mean_difference": -0.633, "mean_absolute_difference_as_percent_of_the_mean_size": 10.0, "mean_absolute_difference_in_changes_between_members_as_percent_of_their_mean_size": 30.8}, "rev-vdW-DF2 against r²SCAN+rVV10": {"on_each_member's_sign": {"agree": 3, "disagree": 0}, "on_each_pair's_order": {"agree": 2, "disagree": 0, "too_close_to_tell": 1}, "mean_difference": -1.02, "mean_absolute_difference_as_percent_of_the_mean_size": 16.2, "mean_absolute_difference_in_changes_between_members_as_percent_of_their_mean_size": 46.2}, "ωB97M-V against r²SCAN+rVV10": {"on_each_member's_sign": {"agree": 3, "disagree": 0}, "on_each_pair's_order": {"agree": 3, "disagree": 0}, "mean_difference": 0.163, "mean_absolute_difference_as_percent_of_the_mean_size": 2.6, "mean_absolute_difference_in_changes_between_members_as_percent_of_their_mean_size": 30.8}, "RPBE against r²SCAN+rVV10": {"on_each_member's_sign": {"agree": 3, "disagree": 0}, "on_each_pair's_order": {"agree": 0, "disagree": 3}, "mean_difference": -3.8, "mean_absolute_difference_as_percent_of_the_mean_size": 60.1, "mean_absolute_difference_in_changes_between_members_as_percent_of_their_mean_size": 607.7}}}, {"quantity": "the energy of the whole removal from this site, in eV", "methods_and_checks": ["A model of a step in thermal atomic layer etching. Materials and reagents are varied systematically, so this pair needn't be a known or workable etch. Each value is the energy of its equation's right side less the left, so a large positive one is a very unfavourable step. What isn't in square brackets is a gas. Each gas is the one written molecule, though some would condense or form dimers, as those of Al and Ga do strongly. Plane-wave PAW DFT, with no zero-point terms. Learned potentials proposed the structures, r²SCAN+rVV10 converged them, and any other method is a single point on those. RPBE has no dispersion term, so can put a state that dispersion binds, as it does a large adsorbed molecule, far too high. This sort missed our check against the temperatures at which chlorosilanes and TiCl₄ begin to etch fluoride powders, which tests only an order. Over 17 cases, the energy of an atom's whole removal from one flat face in r²SCAN+rVV10 put 28 of 38 like pairs (74%) in the measured order, where the mark was 75% and chance gives 50%. Those cases rest on seven slabs, and no other ligand or sort of surface was tested. With two or more ligands on the atom, one search alone can miss a far lower form. "], "members": [{"member": "1", "note": "[surface] + HCOOH → [vacancy] + YF₂(HCOO) + HF.", "r²SCAN+rVV10": 6.16, "HSE06-D3(BJ)": 5.56, "rev-vdW-DF2": 5.25, "RPBE": 3.27, "ωB97M-V": 6.25}, {"member": "2", "note": "[surface] + 2 HCOOH → [vacancy] + YF(HCOO)₂ + 2 HF.", "r²SCAN+rVV10": 5.96, "HSE06-D3(BJ)": 5.36, "rev-vdW-DF2": 5.12, "RPBE": 3.26, "ωB97M-V": 6.03}, {"member": "3", "note": "[surface] + 3 HCOOH → [vacancy] + Y(HCOO)₃ + 3 HF.", "r²SCAN+rVV10": 5.94, "HSE06-D3(BJ)": 5.34, "rev-vdW-DF2": 5.17, "RPBE": 3.44, "ωB97M-V": 5.98}], "agreement": {"margin": 0.03, "all methods but RPBE": {"on_each_member's_sign": {"agree": 3, "disagree": 0}, "on_each_pair's_order": {"agree": 2, "disagree": 1}}, "all methods": {"on_each_member's_sign": {"agree": 3, "disagree": 0}, "on_each_pair's_order": {"agree": 0, "disagree": 2, "too_close_to_tell": 1}}, "HSE06-D3(BJ) against r²SCAN+rVV10": {"on_each_member's_sign": {"agree": 3, "disagree": 0}, "on_each_pair's_order": {"agree": 2, "disagree": 0, "too_close_to_tell": 1}, "mean_difference": -0.6, "mean_absolute_difference_as_percent_of_the_mean_size": 10.0, "mean_absolute_difference_in_changes_between_members_as_percent_of_their_mean_size": 0.0}, "rev-vdW-DF2 against r²SCAN+rVV10": {"on_each_member's_sign": {"agree": 3, "disagree": 0}, "on_each_pair's_order": {"agree": 2, "disagree": 0, "too_close_to_tell": 1}, "mean_difference": -0.84, "mean_absolute_difference_as_percent_of_the_mean_size": 14.0, "mean_absolute_difference_in_changes_between_members_as_percent_of_their_mean_size": 63.6}, "ωB97M-V against r²SCAN+rVV10": {"on_each_member's_sign": {"agree": 3, "disagree": 0}, "on_each_pair's_order": {"agree": 2, "disagree": 0, "too_close_to_tell": 1}, "mean_difference": 0.0667, "mean_absolute_difference_as_percent_of_the_mean_size": 1.1, "mean_absolute_difference_in_changes_between_members_as_percent_of_their_mean_size": 22.7}, "RPBE against r²SCAN+rVV10": {"on_each_member's_sign": {"agree": 3, "disagree": 0}, "on_each_pair's_order": {"agree": 0, "disagree": 1, "too_close_to_tell": 2}, "mean_difference": -2.7, "mean_absolute_difference_as_percent_of_the_mean_size": 44.8, "mean_absolute_difference_in_changes_between_members_as_percent_of_their_mean_size": 177.3}}}, {"quantity": "the energy of the whole removal from the bulk crystal, in eV", "methods_and_checks": ["A model of a step in thermal atomic layer etching. Materials and reagents are varied systematically, so this pair needn't be a known or workable etch. Each value is the energy of its equation's right side less the left, so a large positive one is a very unfavourable step. What isn't in square brackets is a gas. Each gas is the one written molecule, though some would condense or form dimers, as those of Al and Ga do strongly. Plane-wave PAW DFT, with no zero-point terms. Learned potentials proposed the structures, r²SCAN+rVV10 converged them, and any other method is a single point on those. RPBE has no dispersion term, so can put a state that dispersion binds, as it does a large adsorbed molecule, far too high. This sort missed our check against the temperatures at which chlorosilanes and TiCl₄ begin to etch fluoride powders, which tests only an order. Over 17 cases, the energy of an atom's whole removal from one flat face in r²SCAN+rVV10 put 28 of 38 like pairs (74%) in the measured order, where the mark was 75% and chance gives 50%. Those cases rest on seven slabs, and no other ligand or sort of surface was tested. With two or more ligands on the atom, one search alone can miss a far lower form. "], "members": [{"member": "1", "note": "[Y's share of the crystal] + HCOOH → YF₂(HCOO) + HF.", "r²SCAN+rVV10": 4.41, "HSE06-D3(BJ)": 4.09, "rev-vdW-DF2": 3.77, "RPBE": 2.38, "ωB97M-V": 4.41}, {"member": "2", "note": "[Y's share of the crystal] + 2 HCOOH → YF(HCOO)₂ + 2 HF.", "r²SCAN+rVV10": 4.21, "HSE06-D3(BJ)": 3.89, "rev-vdW-DF2": 3.64, "RPBE": 2.37, "ωB97M-V": 4.19}, {"member": "3", "note": "[Y's share of the crystal] + 3 HCOOH → Y(HCOO)₃ + 3 HF.", "r²SCAN+rVV10": 4.19, "HSE06-D3(BJ)": 3.87, "rev-vdW-DF2": 3.69, "RPBE": 2.55, "ωB97M-V": 4.14}], "agreement": {"margin": 0.03, "all methods but RPBE": {"on_each_member's_sign": {"agree": 3, "disagree": 0}, "on_each_pair's_order": {"agree": 2, "disagree": 1}}, "all methods": {"on_each_member's_sign": {"agree": 3, "disagree": 0}, "on_each_pair's_order": {"agree": 0, "disagree": 2, "too_close_to_tell": 1}}, "HSE06-D3(BJ) against r²SCAN+rVV10": {"on_each_member's_sign": {"agree": 3, "disagree": 0}, "on_each_pair's_order": {"agree": 2, "disagree": 0, "too_close_to_tell": 1}, "mean_difference": -0.32, "mean_absolute_difference_as_percent_of_the_mean_size": 7.5, "mean_absolute_difference_in_changes_between_members_as_percent_of_their_mean_size": 0.0}, "rev-vdW-DF2 against r²SCAN+rVV10": {"on_each_member's_sign": {"agree": 3, "disagree": 0}, "on_each_pair's_order": {"agree": 2, "disagree": 0, "too_close_to_tell": 1}, "mean_difference": -0.57, "mean_absolute_difference_as_percent_of_the_mean_size": 13.3, "mean_absolute_difference_in_changes_between_members_as_percent_of_their_mean_size": 63.6}, "ωB97M-V against r²SCAN+rVV10": {"on_each_member's_sign": {"agree": 3, "disagree": 0}, "on_each_pair's_order": {"agree": 2, "disagree": 0, "too_close_to_tell": 1}, "mean_difference": -0.0233, "mean_absolute_difference_as_percent_of_the_mean_size": 0.5, "mean_absolute_difference_in_changes_between_members_as_percent_of_their_mean_size": 22.7}, "RPBE against r²SCAN+rVV10": {"on_each_member's_sign": {"agree": 3, "disagree": 0}, "on_each_pair's_order": {"agree": 0, "disagree": 1, "too_close_to_tell": 2}, "mean_difference": -1.84, "mean_absolute_difference_as_percent_of_the_mean_size": 43.0, "mean_absolute_difference_in_changes_between_members_as_percent_of_their_mean_size": 177.3}}}]}